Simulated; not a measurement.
{"fragment": "cyclo[CH2CH2CH2CH2CH2CH]", "formula": "C6H11", "face": "Ru(0001)", "about": "Part of a network of reactions for the thermal atomic layer deposition of Ru on itself. The slab was cut from the crystal at rev-vdW-DF2's lattice (a = 2.711, c = 4.276 Å), and is 6.4 Å thick, with its lowest 50% of atoms held. In rev-vdW-DF2's tests of this slab with Cl, CO and an adatom, a finer k-mesh than the energies' moved an energy of adsorption by up to 0.01 eV (0.5%), a wider cell (where the site was the same) by 0.01 eV (0.6%), and more held layers by 0.07 eV (3.3%), where the percentages are of those energies' mean size.", "method": "Plane-wave PAW DFT. rev-vdW-DF2 made the structures and vibrations, from starts that learned potentials proposed, and r²SCAN+rVV10, optB88-vdW and RPBE are single points on those structures. optB88-vdW is close kin to rev-vdW-DF2, so their agreement shows little, and RPBE has no dispersion, so it binds large fragments too weakly. A star marks what is adsorbed. Each fragment is alone in its cell on a clean face, where a film that grows is crowded and rough. Energies are electronic, with no zero-point energy unless they say so. The slab is Ru64, with its lowest 32 atoms held, in a cell of 1.02 nm² by 25 Å, with a dipole correction. Its k-mesh is 2×2 shifted for structures and 3×3 shifted for energies, which are extrapolated from a Gaussian smearing of 0.2 eV. Each energy had a search for lower electronic states. rev-vdW-DF2's also tested for a magnet, and the other methods have spin only where it found one. Free molecules and solids were relaxed in rev-vdW-DF2 too, in cells and meshes of their own, and each method has one cutoff for them and the slab. Atoms count as bonded within 1.22 times the sum of their covalent radii plus 0.1 Å, and hollows of different stacking aren't told apart. Wavenumbers are with the slab held still, so by the reduced mass the stretch of a bond to one of its atoms is too low, by up to about half where that atom is much the lighter.", "search": "The learned potential PET-MAD relaxed 64 starts, which were made by docking it at random sites. It then tried 32 changes to the lowest. Another learned potential relaxed 96 more starts. DFT relaxed 5 of the proposed structures.", "known_errors": ["Against 9 binding energies of H, O and small molecules on Ru, Rh and Ir, derived from measurements, the mean absolute error was 0.33 eV (29% of the mean size) in rev-vdW-DF2, 0.49 (43%) in r²SCAN+rVV10, 0.33 (29%) in optB88-vdW and 0.29 (25%) in RPBE. In rev-vdW-DF2, all of them were too strong. RPBE's error is mostly that of NH₃ and two alkanes, which it binds too weakly or not at all. In rev-vdW-DF2, 7 differences between them of over 0.2 eV (0.61 on average) were 25% off, and 100% had the right sign. So rev-vdW-DF2 missed our pass mark (0.2 eV and 25%, with differences under 50% off and 85% right in sign). Trends between faces are barely tested. No measured case had a halogen, a precursor or a large ligand, or was on Mo or a compound.", "A random 75 early fragments were searched again, about three times as hard and from another seed. In rev-vdW-DF2 that found a state over 0.1 eV lower (3% of a mean formation energy) in 6 of them, by at most 0.8 eV. The larger ones among them had had about 50 to 65 starts on PET-MAD, where later ones have 112."], "first_starts_that_became_something_else_on_PET-MAD": {"cyclo[CH2CH2CH2CH2CHCH]* + H*": 2}, "formation_energy_eV": {"reaction": "6 CH4(g) → cyclo[CH2CH2CH2CH2CH2CH]* + 6.5 H2(g)", "rev-vdW-DF2": 3.6, "r²SCAN+rVV10": 3.93, "optB88-vdW": 3.64, "RPBE": 5.89, "range": "2.29 eV, 54% of their mean size (0.33 eV without RPBE)", "signs": "agree"}, "in_rev-vdW-DF2": {"bonded": "C to 2 Ru; H to 1 Ru (×2)", "bonds_to_the_slab_Å": {"C1–Ru(s)": [2.19, 2.44], "H2–Ru(s)": [1.87], "H5–Ru(s)": [2.0]}, "own_bonds_Å": {"C1–H2": 1.18, "C1–C3": 1.53, "C3–C6": 1.52, "C6–C9": 1.53, "C9–C12": 1.53, "C1–C15": 1.54, "C12–C15": 1.53}, "bader_charge_e": -0.23, "bader_charges_e": {"C1": -0.21, "C3": 0.02, "C6": 0.04, "C9": 0.05, "C12": 0.04, "C15": 0.04}, "work_function_eV": {"clean": 5.3, "with_it": 4.39}, "d_band_centre_of_the_bonded_atoms_when_clean_eV": -1.46, "largest_move_of_a_slab_atom_Å": 0.09, "wavenumbers_cm-1": "40 55 105 119 171 210 307 323 415 441 453 575 747 775 815 835 843 884 963 964 1013 1035 1061 1066 1092 1158 1198 1215 1233 1268 1284 1302 1319 1324 1384 1394 1417 1430 1447 1451 2119 2503 2741 2822 2859 2869 2873 2911 2964 2966 2969", "poses_and_their_eV_above_it_on_the_structures_mesh": [["C to 2 Ru; H to 1 Ru (×2)", 0.0], ["C to 2 Ru; H to 1 Ru", 0.0], ["C to 1 Ru", 0.07], ["C to 1 Ru", 0.13]], "structure_Å": "C1 0.00 0.00 1.93; H2 0.46 -1.08 1.86; C3 1.10 0.80 2.63; H4 1.54 0.19 3.45; H5 2.03 1.01 1.99; C6 0.59 2.13 3.19; H7 0.27 2.78 2.34; H8 1.41 2.67 3.69; C9 -0.59 1.91 4.13; H10 -0.99 2.88 4.47; H11 -0.23 1.39 5.04; C12 -1.70 1.08 3.48; H13 -2.50 0.88 4.20; H14 -2.16 1.67 2.65; C15 -1.16 -0.23 2.92; H16 -1.98 -0.81 2.44; H17 -0.79 -0.86 3.76; Ru(s) 0.59 -1.41 0.02; Ru(s) -0.71 0.88 0.05; Ru(s) 1.99 0.95 -0.01"}, "run_times": ["a search for a fragment's poses with the learned potential PET-MAD (81 atoms): 208 s on 16 vCPUs (AMD EPYC).", "relaxations with a learned potential, and not DFT (81 atoms): 15 s on one shared H100.", "rev-vdW-DF2 relaxation of a slab, 6 runs (64 to 81 atoms): 29 to 383 s each on 16 vCPUs (AMD EPYC, Intel Xeon).", "rev-vdW-DF2 single point on a slab, with a search for lower electronic states, 4 runs (64 to 81 atoms): 18 to 319 s each on 16 vCPUs (AMD EPYC).", "r²SCAN+rVV10 single point on a slab, with a search for lower electronic states, 2 runs (64 to 81 atoms): 115 to 136 s each on 16 vCPUs (AMD EPYC).", "optB88-vdW single point on a slab, with a search for lower electronic states, 2 runs (64 to 81 atoms): 35 to 52 s each on 16 vCPUs (AMD EPYC).", "RPBE single point on a slab, with a search for lower electronic states, 2 runs (64 to 81 atoms): 31 to 40 s each on 16 vCPUs (AMD EPYC).", "rev-vdW-DF2 force constants of an adsorbate by finite differences in the DFT code, 3 runs (81 atoms): 490 to 699 s each on 16 vCPUs (AMD EPYC)."]}